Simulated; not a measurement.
{"series": "Ions by the loss of X from Ga(NCMe)X3, in the gas", "what_changes": "the ligand X", "about": "These values are gathered from the members' own records, and the series may have further members that aren't given here. A pair of members is compared in the methods that have both. The methods disagree on it if two put it in opposite orders, each by more than any stated margin, and it's otherwise too close to tell if one is within that margin. Signs are counted likewise. A percentage is null where the mean size is within the margin. Agreement between methods doesn't show that they're right.", "quantities": [{"quantity": "the threshold at 0 K of dissociative attachment, with the electron on what is lost, in eV", "methods_and_checks": ["A threshold is the least energy that an electron has to bring for the parts at rest, with no barrier or resonance calculated, and a negative one means that the step gives out energy. Single points in PySCF, in a triple-zeta basis with diffuse functions (quadruple zeta for CCSD(T)), on ωB97X-D3(BJ) structures, with a shared spin–orbit shift and, unless the value is vertical, zero-point energy. A member may never have been made. Each ion has the lowest form that any start reached. Other isomers weren't searched for, and may lie lower. Thresholds of attachment aren't checked against measurements."], "members": [{"member": "e⁻ + GaH3(NCMe) → GaH2(NCMe) + H⁻ (X = H)", "ωB97M-V": 2.74, "PBE0-D3(BJ)": 2.75, "r²SCAN-D4": 2.67, "B2GP-PLYP-D3(BJ)": 2.93, "CCSD(T)": 2.81}, {"member": "e⁻ + GaMe3(NCMe) → GaMe2(NCMe) + CH3⁻ (X = Me)", "ωB97M-V": 3.27, "PBE0-D3(BJ)": 3.26, "r²SCAN-D4": 3.14, "B2GP-PLYP-D3(BJ)": 3.33, "CCSD(T)": 3.29}, {"member": "e⁻ + GaF3(NCMe) → GaF2(NCMe) + F⁻ (X = F)", "ωB97M-V": 2.26, "PBE0-D3(BJ)": 2.24, "r²SCAN-D4": 2.26, "B2GP-PLYP-D3(BJ)": 2.32, "CCSD(T)": 2.42}, {"member": "e⁻ + GaCl3(NCMe) → GaCl2(NCMe) + Cl⁻ (X = Cl)", "ωB97M-V": 0.84, "PBE0-D3(BJ)": 0.85, "r²SCAN-D4": 0.8, "B2GP-PLYP-D3(BJ)": 0.94, "CCSD(T)": 0.97}, {"member": "e⁻ + GaBr3(NCMe) → GaBr2(NCMe) + Br⁻ (X = Br)", "ωB97M-V": 0.45, "PBE0-D3(BJ)": 0.46, "r²SCAN-D4": 0.4, "B2GP-PLYP-D3(BJ)": 0.58, "CCSD(T)": 0.54}], "agreement": {"margin": 0.05, "all methods": {"on_each_member's_sign": {"agree": 5, "disagree": 0}, "on_each_pair's_order": {"agree": 10, "disagree": 0}}, "PBE0-D3(BJ) against ωB97M-V": {"on_each_member's_sign": {"agree": 5, "disagree": 0}, "on_each_pair's_order": {"agree": 10, "disagree": 0}, "mean_difference": 0.0, "mean_absolute_difference_as_percent_of_the_mean_size": 0.6, "mean_absolute_difference_in_changes_between_members_as_percent_of_their_mean_size": 1.1}, "r²SCAN-D4 against ωB97M-V": {"on_each_member's_sign": {"agree": 5, "disagree": 0}, "on_each_pair's_order": {"agree": 10, "disagree": 0}, "mean_difference": -0.058, "mean_absolute_difference_as_percent_of_the_mean_size": 3.0, "mean_absolute_difference_in_changes_between_members_as_percent_of_their_mean_size": 3.8}, "B2GP-PLYP-D3(BJ) against ωB97M-V": {"on_each_member's_sign": {"agree": 5, "disagree": 0}, "on_each_pair's_order": {"agree": 10, "disagree": 0}, "mean_difference": 0.108, "mean_absolute_difference_as_percent_of_the_mean_size": 5.6, "mean_absolute_difference_in_changes_between_members_as_percent_of_their_mean_size": 4.4}, "CCSD(T) against ωB97M-V": {"on_each_member's_sign": {"agree": 5, "disagree": 0}, "on_each_pair's_order": {"agree": 10, "disagree": 0}, "mean_difference": 0.094, "mean_absolute_difference_as_percent_of_the_mean_size": 4.9, "mean_absolute_difference_in_changes_between_members_as_percent_of_their_mean_size": 4.5}}}, {"quantity": "the threshold at 0 K of dissociative ionisation, in eV", "methods_and_checks": ["A threshold is the least energy that an electron has to bring for the parts at rest, with no barrier or resonance calculated, and a negative one means that the step gives out energy. Single points in PySCF, in a triple-zeta basis with diffuse functions (quadruple zeta for CCSD(T)), on ωB97X-D3(BJ) structures, with a shared spin–orbit shift and, unless the value is vertical, zero-point energy. A member may never have been made. Each ion has the lowest form that any start reached. Other isomers weren't searched for, and may lie lower. The check that follows covers only the members that are marked as within it. On 16 measured thresholds of dissociative ionisation (of halomethanes, three hydrides and three carbonyls), ωB97M-V is off by a mean of 0.25 eV (2.1%), which passes the limit of 3% that was set beforehand, as do its trends."], "members": [{"member": "e⁻ + GaH3(NCMe) → GaH2(NCMe)⁺ + H + 2 e⁻ (X = H)", "ωB97M-V": 8.77, "PBE0-D3(BJ)": 8.69, "r²SCAN-D4": 8.81, "B2GP-PLYP-D3(BJ)": 8.7, "CCSD(T)": 8.85}, {"member": "e⁻ + GaMe3(NCMe) → GaMe2(NCMe)⁺ + CH3 + 2 e⁻ (X = Me)", "ωB97M-V": 7.94, "PBE0-D3(BJ)": 7.84, "r²SCAN-D4": 7.76, "B2GP-PLYP-D3(BJ)": 7.89, "CCSD(T)": 8.04}, {"member": "e⁻ + GaF3(NCMe) → GaF2(NCMe)⁺ + F + 2 e⁻ (X = F)", "ωB97M-V": 12.33, "PBE0-D3(BJ)": 12.2, "r²SCAN-D4": 12.36, "B2GP-PLYP-D3(BJ)": 12.38, "CCSD(T)": 12.49}, {"member": "e⁻ + GaCl3(NCMe) → GaCl2(NCMe)⁺ + Cl + 2 e⁻ (X = Cl)", "ωB97M-V": 10.73, "PBE0-D3(BJ)": 10.68, "r²SCAN-D4": 10.76, "B2GP-PLYP-D3(BJ)": 10.72, "CCSD(T)": 10.78}, {"member": "e⁻ + GaBr3(NCMe) → GaBr2(NCMe)⁺ + Br + 2 e⁻ (X = Br)", "ωB97M-V": 9.89, "PBE0-D3(BJ)": 9.94, "r²SCAN-D4": 10.01, "B2GP-PLYP-D3(BJ)": 9.97, "CCSD(T)": 9.99}], "agreement": {"margin": 0.05, "all methods": {"on_each_member's_sign": {"agree": 5, "disagree": 0}, "on_each_pair's_order": {"agree": 10, "disagree": 0}}, "PBE0-D3(BJ) against ωB97M-V": {"on_each_member's_sign": {"agree": 5, "disagree": 0}, "on_each_pair's_order": {"agree": 10, "disagree": 0}, "mean_difference": -0.062, "mean_absolute_difference_as_percent_of_the_mean_size": 0.8, "mean_absolute_difference_in_changes_between_members_as_percent_of_their_mean_size": 3.8}, "r²SCAN-D4 against ωB97M-V": {"on_each_member's_sign": {"agree": 5, "disagree": 0}, "on_each_pair's_order": {"agree": 10, "disagree": 0}, "mean_difference": 0.008, "mean_absolute_difference_as_percent_of_the_mean_size": 0.8, "mean_absolute_difference_in_changes_between_members_as_percent_of_their_mean_size": 5.7}, "B2GP-PLYP-D3(BJ) against ωB97M-V": {"on_each_member's_sign": {"agree": 5, "disagree": 0}, "on_each_pair's_order": {"agree": 10, "disagree": 0}, "mean_difference": 0.0, "mean_absolute_difference_as_percent_of_the_mean_size": 0.5, "mean_absolute_difference_in_changes_between_members_as_percent_of_their_mean_size": 3.7}, "CCSD(T) against ωB97M-V": {"on_each_member's_sign": {"agree": 5, "disagree": 0}, "on_each_pair's_order": {"agree": 10, "disagree": 0}, "mean_difference": 0.098, "mean_absolute_difference_as_percent_of_the_mean_size": 1.0, "mean_absolute_difference_in_changes_between_members_as_percent_of_their_mean_size": 2.2}}}, {"quantity": "the threshold at 0 K of dissociative attachment, with the electron on what remains, in eV", "methods_and_checks": ["A threshold is the least energy that an electron has to bring for the parts at rest, with no barrier or resonance calculated, and a negative one means that the step gives out energy. Single points in PySCF, in a triple-zeta basis with diffuse functions (quadruple zeta for CCSD(T)), on ωB97X-D3(BJ) structures, with a shared spin–orbit shift and, unless the value is vertical, zero-point energy. A member may never have been made. Each ion has the lowest form that any start reached. Other isomers weren't searched for, and may lie lower. Thresholds of attachment aren't checked against measurements."], "members": [{"member": "e⁻ + GaH3(NCMe) → GaH2(NCMe)⁻ (rearranged) + H (X = H)", "note": "GaH2(NCMe)⁻ has 1 new Ga–C contact at a bonding distance (1.94 Å). So this value isn't comparable with an intact ion's.", "ωB97M-V": 2.31, "PBE0-D3(BJ)": 2.11, "r²SCAN-D4": 2.11, "B2GP-PLYP-D3(BJ)": 2.28, "CCSD(T)": 2.22}, {"member": "e⁻ + GaMe3(NCMe) → GaMe2(NCMe)⁻ (rearranged) + CH3 (X = Me)", "note": "GaMe2(NCMe)⁻ has 1 new Ga–C contact at a bonding distance (1.94 Å). So this value isn't comparable with an intact ion's.", "ωB97M-V": 2.21, "PBE0-D3(BJ)": 2.04, "r²SCAN-D4": 1.87, "B2GP-PLYP-D3(BJ)": 2.2, "CCSD(T)": 2.1}, {"member": "e⁻ + GaF3(NCMe) → GaF2(NCMe)⁻ (as loosely held pieces) + F (X = F)", "note": "GaF2(NCMe)⁻ has 1 stretched or broken Ga–N bond (6.41 Å). Without the long bond, its pieces are GaF2 (Hirshfeld charge -0.86) and C2H3N (Hirshfeld charge -0.14). So this value isn't comparable with an intact ion's.", "ωB97M-V": 2.63, "PBE0-D3(BJ)": 2.65, "r²SCAN-D4": 2.8, "B2GP-PLYP-D3(BJ)": 2.86, "CCSD(T)": 2.88}, {"member": "e⁻ + GaCl3(NCMe) → GaCl2(NCMe)⁻ (as loosely held pieces) + Cl (X = Cl)", "note": "GaCl2(NCMe)⁻ has 1 stretched or broken Ga–N bond (7.15 Å). Without the long bond, its pieces are GaCl2 (Hirshfeld charge -0.87) and C2H3N (Hirshfeld charge -0.13). So this value isn't comparable with an intact ion's.", "ωB97M-V": 1.35, "PBE0-D3(BJ)": 1.43, "r²SCAN-D4": 1.52, "B2GP-PLYP-D3(BJ)": 1.49, "CCSD(T)": 1.45}, {"member": "e⁻ + GaBr3(NCMe) → GaBr2(NCMe)⁻ (as loosely held pieces) + Br (X = Br)", "note": "GaBr2(NCMe)⁻ has 1 stretched or broken Ga–N bond (7.32 Å). Without the long bond, its pieces are GaBr2 (Hirshfeld charge -0.87) and C2H3N (Hirshfeld charge -0.13). So this value isn't comparable with an intact ion's.", "ωB97M-V": 0.54, "PBE0-D3(BJ)": 0.71, "r²SCAN-D4": 0.81, "B2GP-PLYP-D3(BJ)": 0.78, "CCSD(T)": 0.68}], "agreement": {"margin": 0.05, "all methods": {"on_each_member's_sign": {"agree": 5, "disagree": 0}, "on_each_pair's_order": {"agree": 10, "disagree": 0}}, "PBE0-D3(BJ) against ωB97M-V": {"on_each_member's_sign": {"agree": 5, "disagree": 0}, "on_each_pair's_order": {"agree": 10, "disagree": 0}, "mean_difference": -0.02, "mean_absolute_difference_as_percent_of_the_mean_size": 7.1, "mean_absolute_difference_in_changes_between_members_as_percent_of_their_mean_size": 19.3}, "r²SCAN-D4 against ωB97M-V": {"on_each_member's_sign": {"agree": 5, "disagree": 0}, "on_each_pair's_order": {"agree": 10, "disagree": 0}, "mean_difference": 0.014, "mean_absolute_difference_as_percent_of_the_mean_size": 12.7, "mean_absolute_difference_in_changes_between_members_as_percent_of_their_mean_size": 30.9}, "B2GP-PLYP-D3(BJ) against ωB97M-V": {"on_each_member's_sign": {"agree": 5, "disagree": 0}, "on_each_pair's_order": {"agree": 10, "disagree": 0}, "mean_difference": 0.114, "mean_absolute_difference_as_percent_of_the_mean_size": 7.2, "mean_absolute_difference_in_changes_between_members_as_percent_of_their_mean_size": 15.2}, "CCSD(T) against ωB97M-V": {"on_each_member's_sign": {"agree": 5, "disagree": 0}, "on_each_pair's_order": {"agree": 10, "disagree": 0}, "mean_difference": 0.058, "mean_absolute_difference_as_percent_of_the_mean_size": 7.6, "mean_absolute_difference_in_changes_between_members_as_percent_of_their_mean_size": 18.5}}}]}